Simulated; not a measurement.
{"film": "Ir", "face": "Ir(111)", "precursor": "Ir(C2H4)2(acac)", "co_reactants": ["O2", "H2"], "abbreviations": {"Hacac": "acetylacetone (enol), C5H8O2", "acac": "acetylacetonate, C5H7O2"}, "about": "A calculated cycle of thermal atomic layer deposition (ALD), in growth on one face of the film itself, so it says nothing of nucleation on another material. Its values are calculated, and use a measurement only where they say so. The precursor and the process may never have been tried, and volatility wasn't calculated. * marks an adsorbed species, (g) a gas and (s) a solid. Formulas show which atoms are joined, and no multiple bonds.", "caveat": "In rev-vdW-DF2's tests of this slab with Cl, CO and an adatom, a finer k-mesh than the energies' moved an energy of adsorption by up to 0.02 eV (1.0%), a wider cell (where the site was the same) by 0.05 eV (2.3%), and more held layers by 0.06 eV (2.9%), where the percentages are of those energies' mean size.", "series": ["Thermal ALD on Ir(111) with O2 and then H2, in which the metal's precursor changes", "Thermal ALD on Ir(111) from Ir(C2H4)2(acac), in which the co-reactant changes", "Thermal ALD from Ir(C2H4)2(acac) and O2 and then H2, in which the film or its face changes"], "conditions": "Ir(C2H4)2(acac) at 10 Pa for 2 s, then O2 at 100 Pa for 10 s, then H2 at 100 Pa for 10 s, each followed by 5 s in vacuum.", "method": {"slab": "The slab was cut from the crystal at rev-vdW-DF2's lattice (a = 3.859 Å), and is 11.1 Å thick, with its lowest 67% of atoms held.", "dft": "Plane-wave PAW DFT in our DFT code. Each adsorbed fragment and each step was calculated alone on a slab about 11 to 14 Å wide. Learned potentials proposed poses and paths, and rev-vdW-DF2 gave the structures and the adsorbates' harmonic vibrations. r²SCAN+rVV10, optB88-vdW and RPBE are single points on those. optB88-vdW is close kin to rev-vdW-DF2, so their agreement shows little. RPBE has no dispersion, and can leave a molecule unbound on those structures, which acts as a false barrier to its landing, so its kinetics means little for bulky precursors.", "network": "The steps were listed by rule: the loss of each ligand, the scissions of small fragments, chosen transfers of H and of ligands, and the ways to volatile products. A step outside that list may be faster. A metal complex or silane that any of our cycles doses is taken only in the pose in which it lands, even where a step makes it on the face. Some have a form that is lower by 0.2 to about 2 eV, so such a step can be far too slow. A larger ligand breaks down only by the one or two routes that a rough search with the learned potential PET-MAD found easiest, and takes H in one order. That choice matters: for one Ru precursor, adding other cycles' carbon fragments cut the growth 7 to 600 times, and the precursor's own deposition thousands of times.", "rates": "Harmonic transition-state theory, on the adsorbates' own modes less a saddle's lowest, with those under 50 cm⁻¹ raised to that, and ideal gases with their full entropy. There's no tunnelling, and equivalent paths count once. Diffusion and a molecule's landing in its adsorbed state are assumed to have no barrier. An atom joins or leaves a solid, with no barrier, as a bare adatom. On a flat face a lone one usually lies well above the solid, so the last ligand may leave more easily at a real step or island. A metal atom can also do so with one of the face's O, as at a kink, and in a further run with one halogen. Either can give etching, which may or may not be real. Where DFT's layers of a compound film's own elements, or of Al or Zn, gather into islands, atoms also pass straight between those and the solids, which can speed etching as well as growth, though a step's values are a lone adatom's. Other atoms first have to leave theirs.", "simulation": "Our own mean-field rate equations, with 15 sites a nm² and nothing fitted to measurements, ran from the clean face for up to 100 cycles. Residues can go on building up for thousands, so even a growth that isn't marked as still changing may later fall, or stop. By-products never return, one with a metal, Si or B but no C or H leaves no faster than its vapour pressure in that functional allows (where it isn't also a reactant, and the calculated solids and 100 Pa of O2 can make it up; RPBE's is often many powers of ten above the others', and can give false etching), and the face keeps its structure. In a cycle, residues stay on top and block the face, and a solid that their chemical potentials favour is only noted. The precursor was also run by itself, on the steps that all its cycles on this face share, and once more with its metal's carbides, nitrides, oxides and phosphides free to grow and one atomic layer of the film within reach. Any carbon of its own can also become graphite, with no barrier, in a third such run, and in no other. In those three its own O, and its N except on a nitride, are crowded as its other fragments are. No other solid has a surface of its own, so the model can miss the growth of an oxide that ends a real window. The cycles ended sooner only where they repeated exactly, or were very slow to integrate. Any others are marked as still changing if their deposit varied by over 5% plus 0.005 atoms a nm² in the last 30, unless they swing. A swing's mean can depend on the time steps. Bare foreign adatoms that are under 1e-20 a site name no solid, unless the face also holds islands of them, or bare carbon chains.", "crowding": "A fragment's binding weakens as in DFT's layers of it, or of one with the same two or more atoms other than H, and steeply beyond the densest, which a small cell can make too sharp for a large ligand. Any other, and NH3, is raised by the layer's spreading pressure times its van der Waals footprint, and if it's volatile by at most its binding. Any attraction in DFT's layers is left out, unless single atoms gather into islands. A gas with a calculated vapour pressure counts as volatile above 1e-4 Pa, a sharp switch that can itself start or stop the growth. Only this cycle's own layers lend their curves, so another cycle on this face may crowd the same fragment differently. A molecule that may lie on top of the layer takes almost no room, so one that evaporates slowly can pile up past a layer. A metal complex's saddle is raised as its reactants are, and any other by the mean of its two sides. There are no hydrogen bonds between unlike species, so NH3 and H2O are hindered too much. In 5678 of our rev-vdW-DF2 calculations of a fragment or a saddle in a layer of another, made after this rule was chosen, the mean rise was 0.52 eV, and 0.80 eV by this rule, whose mean error was 0.50 eV (77% of the rises' mean size). 40% of those layers were of O, CO, Cl or F, and 75% on pure metals. A full layer can jam, since a step's products need their whole size in it, which can give a false lack of growth. Growth can be very sensitive to those sizes: making one residue 7% smaller cut one cycle's a hundredfold, and giving fragments that differ only in H their own sizes, in place of one, moved some onsets by over 200 K, in several functionals alike. The model also assumes that H crowds only H, that bare metal atoms crowd only each other, that a co-reactant's own O, N, halogen, Si, B, Al or Zn species crowd only each other (but for O beside a halide or oxide precursor), and that all the rest crowd each other. In DFT's layers those groups do crowd each other. The assumption stands in for a real layer's defects and for reactions on top of it, so the groups' amounts can add up to more than a real face holds. One further run has a single group. Where a layer was calculated in two cells, and its lone fragment binds more strongly in the wider one than in the narrower, that gain is left out, as is any smaller repulsion."}, "checks_against_measurements": ["This model missed our pass mark against published processes (70% of each outcome right, and temperatures within 50 K, better than guessing their median and 75% in order). So did an earlier version, whose cases guided its changes. It ran at its own doses, on flat faces, and is fitted to no case, but wasn't built blind to any. Growth counted, self-limited or not, at any temperature that the paper tried, unless one foreign solid stayed favoured. The figures are rev-vdW-DF2's. Its new cases are too few for a pass. Of 6 processes that grew the metal, it grew it in 3, but all of those are just old cases with one more dose. In 6 that grew an oxide or a nitride, it grew no metal, but nothing else either. For 7 precursors, its temperatures of decomposition were a mean 219 K from the published ones (42% of the absolute temperature; +162 K with its sign), or 120 K (23%; +40 K) if their carbon can become graphite, against 85 K for guessing their median. Many of the published ones are only upper bounds, and one is disputed. On the old cases, which are no test of the changes, it grew the metal in 19 of the 24 that did (RPBE in 4, and rev-vdW-DF2 in 2 if every adsorbate crowds every other), and wrongly in 3 of the 11 that didn't. It was off by 78 K (16%; +58 K) in 18 lowest reported temperatures of growth, against 47 K for guessing, and by 267 K (50%; +255 K) in 8 of decomposition, or 126 K (24%; +37 K) with graphite, against 86 K. Temperatures outside 50 to 650 °C count as those ends, and without graphite 9 of the 15 precursors didn't decompose below 650 °C. Most of the processes that grew the metal burn the ligands of Ru, Rh or Ir, and none confirms the model's growth from a chloride, or of a silicide or an aluminide.", "Against the tabulated enthalpies of 26 whole reactions of 12 precursors (halides, carbonyls and RuO₄), for each molecule of precursor, the mean absolute error was 1.57 eV (47% of the mean size) in rev-vdW-DF2, 1.59 (47%) in r²SCAN+rVV10, 1.94 (57%) in optB88-vdW and 1.76 (52%) in RPBE. Every one was too far uphill in every method, so the methods' spread doesn't show this error. VASP repeated three of them in all but RPBE, and was a further 0.05 to 0.36 eV uphill (2% to 13% of the error). In rev-vdW-DF2, 93 differences between them of over 0.3 eV (5.1 on average) were 15% off, and 95% had the right sign. So rev-vdW-DF2 missed our pass mark (0.5 eV and 15%). For 3 that burn two precursors' ligands, the mean absolute error was 5.53 eV (8.9% of the mean size) in rev-vdW-DF2, 4.46 (7.1%) in r²SCAN+rVV10, 5.67 (9.1%) in optB88-vdW and 4.88 (7.8%) in RPBE. So rev-vdW-DF2 missed our pass mark (the same).", "Against 15 barriers of small molecules on Ru, Rh, Ir and NiAl, derived from measurements (three are those of functionals that match molecular beams, one of them RPBE), the mean absolute error was 0.41 eV (46% of the mean size) in rev-vdW-DF2, 0.50 (55%) in r²SCAN+rVV10, 0.35 (39%) in optB88-vdW and 0.16 (18%) in RPBE. On average rev-vdW-DF2 put the 7 from the gas 0.56 eV (77%) too low, the 5 splittings on the surface 0.29 eV (31%) too low and the 3 recombinations 0.28 eV (22%) too high. In rev-vdW-DF2, 29 differences between them of over 0.2 eV (0.87 on average) were 58% off, and 86% had the right sign. So rev-vdW-DF2 missed our pass mark (0.2 eV and 25%, with differences under 50% off and 85% right in sign). RPBE met it. Trends between faces are barely tested. No measured case had a halogen, a precursor or a large ligand, or was on Mo or a silicide.", "Against 9 binding energies of H, O and small molecules on Ru, Rh and Ir, derived from measurements, the mean absolute error was 0.33 eV (29% of the mean size) in rev-vdW-DF2, 0.49 (43%) in r²SCAN+rVV10, 0.33 (29%) in optB88-vdW and 0.29 (25%) in RPBE. In rev-vdW-DF2, all of them were too strong. RPBE's error is mostly that of NH₃ and two alkanes, which it binds too weakly or not at all. In rev-vdW-DF2, 7 differences between them of over 0.2 eV (0.61 on average) were 25% off, and 100% had the right sign. So rev-vdW-DF2 missed our pass mark (0.2 eV and 25%, with differences under 50% off and 85% right in sign). Trends between faces are barely tested. No measured case had a halogen, a precursor or a large ligand, or was on Mo or a compound."], "this_network": {"fragments": 61, "steps": {"with a saddle": 115, "with no saddle on their lowest proposed path": 2, "with an estimated top": 3, "left out for want of a value": 2}, "layers": 12, "left_out": ["Ir(C2H4)2(acac)* + O* → Ir(C2H4)2* + CH3C(O)2CHC(CH3)O*", "CH3CH* + O* → CH3C* + OH*"]}, "how_steps_are_given": "Each functional's list is the reaction energy and the barrier (electronic, in eV), and log10 of the rate constant per second at 200, 300 and 400 °C. All are for the bare face, and count from reactants that lie apart, so crowding changes them. A rate is the constant times each reactant's coverage, and a landing's is for one site at its dose's pressure. The bonds and the prefactor are rev-vdW-DF2's, and the prefactor goes with the electronic barrier at 300 °C. The lists of fastest steps rank only scissions, chosen transfers and desorption, and not additions or most other reverse steps, which may be faster.", "cycle": {"simulation": "rev-vdW-DF2's at 250 °C", "outcome": "self-limited growth", "its last cycle's balance for each Ir atom, to two figures, without traces but with side reactions, which an endless supply of gas can make huge": "Ir(C2H4)2(acac)(g) + 2.8 H2(g) + 8.8 O2(g) → Ir(s) + 0.15 Hacac(g) + 0.98 C2H4(g) + 5.3 CO2(g) + CO(g) + 7.8 H2O(g)", "route": "One closed route along that cycle's net flows, for one unit of Ir. Others run beside it, so its net reaction needn't be the balance. On balance this route takes up no H2.", "net": {"reaction": "Ir(C2H4)2(acac)(g) + 47/4 O2(g) → Ir(s) + 9 CO2(g) + 15/2 H2O(g)", "electronic energy, and free energy at 200, 300 and 400 °C with each gas at 1 bar, in eV": {"rev-vdW-DF2": [-49.66, -51.67, -52.14, -52.61], "r²SCAN+rVV10": [-49.08, -51.09, -51.56, -52.03], "optB88-vdW": [-49.44, -51.46, -51.92, -52.39], "RPBE": [-48.98, -51.0, -51.46, -51.93]}, "agreement": "The functionals agree on the sign at 300 °C, where they differ by up to 0.68 eV, or 1% of its mean size.", "by_other_methods": {"about": "Enthalpy at 298 K, partly from measurement. The gases and the solid's free atoms are in each method, in Gaussians, with rev-vdW-DF2's vibrations. The atoms condense by their elements' measured enthalpies of sublimation (CRC Handbook, 2000), and a compound forms from its elements in rev-vdW-DF2. It has no spin–orbit coupling, whose lowering of a heavy atom would put deposition further downhill. No rate or simulation uses it. Against the tabulated enthalpies of 12 reductions of gaseous halides and oxides by H₂, the mean absolute error was 0.46 eV (20% of the mean size) in ωB97M-V, 0.55 (23%) in ωB97M(2) and 0.35 (15%) in CCSD(T). So ωB97M-V missed our pass mark (0.5 eV and 15%). On the 26 reactions by which the slabs' methods were checked, the mean absolute error was 0.72 eV (21% of the mean size) in ωB97M-V, 0.85 (25%) in ωB97M(2) and 0.32 (9.4%) in CCSD(T). On the 3 that burn ligands, the mean absolute error was 1.68 eV (2.7% of the mean size) in ωB97M-V, 1.68 (2.7%) in ωB97M(2) and 0.32 (2.1%) in CCSD(T) (on the 1 that gave a value). No scored case had Rh or Ir.", "enthalpy_at_25_°C_eV": {"CCSD(T)": -52.65, "ωB97M-V": -51.82, "ωB97M(2)": -51.44}}}, "doses": [{"dose": "Ir(C2H4)2(acac)", "sum": "Ir(C2H4)2(acac)(g) → Ir(s) + CH3C(C)O* + CCO* + 4 H2(g) + 4 CH*", "steps": [{"step": "Ir(C2H4)2(acac)(g) → Ir(C2H4)2(acac)*", "rev-vdW-DF2": [-2.49, 0.0, 3.6, 3.6, 3.6], "r²SCAN+rVV10": [-3.06, 0.0, 3.6, 3.6, 3.6], "optB88-vdW": [-2.48, 0.0, 3.6, 3.6, 3.6], "RPBE": [0.33, 0.33, -7.3, -6.5, -6.0]}, {"step": "Ir(C2H4)2(acac)* → Ir(C2H4)2* + acac*", "note": "Its top is the highest of several saddles.", "rev-vdW-DF2": [-0.51, 0.44, 8.9, 9.6, 10.2], "r²SCAN+rVV10": [-0.61, 0.47, 8.6, 9.4, 10.0], "optB88-vdW": [-0.42, 0.46, 8.7, 9.5, 10.1], "RPBE": [-0.75, 0.32, 10.2, 10.7, 11.1], "bonds_at_the_saddle": "Ir–O 2.61 Å", "log10_prefactor": 13.5}, {"step": "acac* → CH3C(O)CC(CH3)O* + H*", "rev-vdW-DF2": [-0.39, 0.5, 9.4, 10.2, 10.7], "r²SCAN+rVV10": [-0.48, 0.52, 9.2, 10.0, 10.5], "optB88-vdW": [-0.36, 0.51, 9.2, 10.0, 10.6], "RPBE": [-0.46, 0.32, 11.2, 11.7, 12.0], "bonds_at_the_saddle": "C–H 1.48 Å", "log10_prefactor": 14.5}, {"step": "CH3C(O)CC(CH3)O* → CH3C(C)O* + CH3CO*", "rev-vdW-DF2": [-0.19, 0.73, 5.0, 6.3, 7.1], "r²SCAN+rVV10": [-0.17, 0.74, 4.9, 6.2, 7.1], "optB88-vdW": [-0.17, 0.83, 4.0, 5.4, 6.4], "RPBE": [-0.48, 0.88, 3.5, 5.0, 6.0], "bonds_at_the_saddle": "C–C 1.90 Å", "log10_prefactor": 12.7}, {"step": "Ir(C2H4)2* → Ir(C2H4)* + C2H4*", "rev-vdW-DF2": [-0.24, 0.26, 10.0, 10.4, 10.7], "r²SCAN+rVV10": [-0.21, 0.28, 9.7, 10.2, 10.5], "optB88-vdW": [-0.24, 0.27, 9.8, 10.3, 10.6], "RPBE": [-0.31, 0.32, 9.4, 9.9, 10.2], "bonds_at_the_saddle": "Ir–C 2.86 Å", "log10_prefactor": 12.7}, {"step": "Ir(C2H4)* → Ir* + C2H4*", "rev-vdW-DF2": [0.68, 1.09, 0.6, 2.5, 3.9], "r²SCAN+rVV10": [0.74, 1.11, 0.4, 2.4, 3.8], "optB88-vdW": [0.67, 1.12, 0.3, 2.3, 3.7], "RPBE": [1.04, 1.48, -3.6, -0.9, 1.0], "bonds_at_the_saddle": "Ir–C 2.36 Å", "log10_prefactor": 12.1}, {"step": "CH3CO* → CH2CO* + H*", "rev-vdW-DF2": [0.23, 0.95, 3.2, 4.7, 5.8], "r²SCAN+rVV10": [0.11, 0.88, 3.9, 5.4, 6.4], "optB88-vdW": [0.33, 1.08, 1.8, 3.5, 4.8], "RPBE": [0.49, 1.19, 0.6, 2.6, 4.0], "bonds_at_the_saddle": "C–H 1.48 Å", "log10_prefactor": 13.1}, {"step": "CH2CO* → CHCO* + H*", "rev-vdW-DF2": [-0.23, 0.38, 10.8, 11.3, 11.7], "r²SCAN+rVV10": [-0.17, 0.45, 10.1, 10.7, 11.2], "optB88-vdW": [-0.22, 0.42, 10.3, 10.9, 11.4], "RPBE": [-0.35, 0.26, 12.1, 12.4, 12.6], "bonds_at_the_saddle": "C–H 1.43 Å", "log10_prefactor": 14.7}, {"step": "C2H4* → CH2CH* + H*", "times": "2", "rev-vdW-DF2": [-0.17, 0.28, 10.9, 11.2, 11.4], "r²SCAN+rVV10": [-0.25, 0.2, 11.7, 11.8, 12.0], "optB88-vdW": [-0.08, 0.4, 9.6, 10.1, 10.5], "RPBE": [-0.06, 0.39, 9.7, 10.2, 10.6], "bonds_at_the_saddle": "C–H 1.48 Å", "log10_prefactor": 13.6}, {"step": "CHCO* → CO* + CH*", "rev-vdW-DF2": [-1.31, 0.41, 9.4, 10.1, 10.6], "r²SCAN+rVV10": [-1.49, 0.37, 9.9, 10.5, 10.9], "optB88-vdW": [-1.3, 0.44, 9.2, 9.9, 10.4], "RPBE": [-1.37, 0.39, 9.6, 10.3, 10.8], "bonds_at_the_saddle": "C–C 1.66 Å", "log10_prefactor": 13.7}, {"step": "CH2CH* → C2H2* + H*", "times": "2", "rev-vdW-DF2": [-0.35, 0.32, 10.6, 11.1, 11.4], "r²SCAN+rVV10": [-0.48, 0.21, 11.8, 12.0, 12.2], "optB88-vdW": [-0.29, 0.42, 9.5, 10.2, 10.6], "RPBE": [-0.29, 0.38, 10.0, 10.5, 10.9], "bonds_at_the_saddle": "C–H 1.37 Å", "log10_prefactor": 13.8}, {"step": "C2H2* → 2 CH*", "times": "2", "rev-vdW-DF2": [-0.63, 0.63, 6.7, 7.7, 8.5], "r²SCAN+rVV10": [-0.71, 0.61, 6.9, 7.9, 8.7], "optB88-vdW": [-0.56, 0.67, 6.2, 7.4, 8.2], "RPBE": [-0.58, 0.66, 6.4, 7.5, 8.3], "bonds_at_the_saddle": "C–C 2.33 Å", "log10_prefactor": 13.3}, {"step": "CH* → C* + H*", "rev-vdW-DF2": [0.47, 1.1, 2.6, 4.5, 5.8], "r²SCAN+rVV10": [0.37, 1.05, 3.2, 4.9, 6.2], "optB88-vdW": [0.5, 1.17, 1.9, 3.9, 5.3], "RPBE": [0.54, 1.17, 1.9, 3.9, 5.3], "bonds_at_the_saddle": "C–H 1.53 Å", "log10_prefactor": 14.2}, {"step": "CO* + C* → CCO*", "rev-vdW-DF2": [0.76, 1.26, -0.4, 1.9, 3.5], "r²SCAN+rVV10": [0.99, 1.38, -1.8, 0.8, 2.6], "optB88-vdW": [0.74, 1.28, -0.7, 1.7, 3.3], "RPBE": [0.71, 1.26, -0.4, 1.9, 3.5], "bonds_at_the_saddle": "C–C 1.85 Å", "log10_prefactor": 12.9}, {"step": "2 H* → H2*", "times": "4", "rev-vdW-DF2": [0.96, 1.01, 4.0, 6.0, 7.3], "r²SCAN+rVV10": [1.18, 1.19, 2.2, 4.4, 6.0], "optB88-vdW": [0.88, 0.95, 4.7, 6.5, 7.8], "RPBE": [0.77, 0.93, 4.9, 6.7, 7.9], "bonds_at_the_saddle": "H–H 0.76 Å", "log10_prefactor": 14.9}, {"step": "H2* → H2(g)", "times": "4", "rev-vdW-DF2": [0.05, 0.05, 11.1, 11.0, 11.0], "r²SCAN+rVV10": [0.06, 0.06, 11.0, 10.9, 10.9], "optB88-vdW": [0.06, 0.06, 11.0, 10.9, 10.9], "RPBE": [-0.02, 0.0, 11.8, 11.6, 11.5], "log10_prefactor": 11.4}, {"step": "Ir* → Ir(s)", "reaction_energy_eV": {"rev-vdW-DF2": -1.83, "r²SCAN+rVV10": -1.93, "optB88-vdW": -1.73, "RPBE": -1.72}}]}, {"dose": "O2", "sum": "CH3C(C)O* + CCO* + 47/4 O2(g) + 4 CH* → 9 CO2(g) + 7/2 H2O(g) + 4 O*", "steps": [{"step": "CH3C(C)O* → CH3CO* + C*", "rev-vdW-DF2": [-0.16, 0.63, 5.1, 6.3, 7.0], "r²SCAN+rVV10": [-0.36, 0.52, 6.3, 7.2, 7.8], "optB88-vdW": [-0.11, 0.71, 4.3, 5.6, 6.5], "RPBE": [0.12, 0.95, 1.7, 3.4, 4.6], "bonds_at_the_saddle": "C–C 1.96 Å", "log10_prefactor": 11.8}, {"step": "CCO* → CO* + C*", "rev-vdW-DF2": [-0.76, 0.49, 7.7, 8.6, 9.2], "r²SCAN+rVV10": [-0.99, 0.39, 8.8, 9.5, 9.9], "optB88-vdW": [-0.74, 0.54, 7.2, 8.1, 8.8], "RPBE": [-0.71, 0.55, 7.1, 8.1, 8.7], "bonds_at_the_saddle": "C–C 1.85 Å", "log10_prefactor": 12.9}, {"step": "O2(g) → O2*", "times": "47/4", "rev-vdW-DF2": [-1.59, 0.0, 5.2, 5.1, 5.1], "r²SCAN+rVV10": [-1.55, 0.0, 5.2, 5.1, 5.1], "optB88-vdW": [-1.61, 0.0, 5.2, 5.1, 5.1], "RPBE": [-0.87, 0.0, 5.2, 5.1, 5.1]}, {"step": "O2* → 2 O*", "times": "47/4", "rev-vdW-DF2": [-2.37, 0.13, 11.9, 12.1, 12.3], "r²SCAN+rVV10": [-2.57, 0.22, 10.9, 11.3, 11.6], "optB88-vdW": [-2.37, 0.1, 12.2, 12.4, 12.5], "RPBE": [-2.16, 0.13, 11.8, 12.1, 12.2], "bonds_at_the_saddle": "O–O 1.68 Å", "log10_prefactor": 13.2}, {"step": "CH3CO* + O* → CH3C(O)O*", "rev-vdW-DF2": [-0.36, 1.0, 1.7, 3.5, 4.8], "r²SCAN+rVV10": [-0.37, 1.04, 1.3, 3.2, 4.6], "optB88-vdW": [-0.38, 1.03, 1.4, 3.3, 4.6], "RPBE": [-0.57, 1.1, 0.6, 2.7, 4.1], "bonds_at_the_saddle": "C–O 1.69 Å", "log10_prefactor": 12.4}, {"step": "CH3C(O)O* → CH2C(O)O* + H*", "rev-vdW-DF2": [0.4, 1.3, -0.1, 2.1, 3.6], "r²SCAN+rVV10": [0.25, 1.21, 0.9, 2.9, 4.3], "optB88-vdW": [0.49, 1.42, -1.4, 1.0, 2.7], "RPBE": [0.81, 1.68, -4.1, -1.3, 0.8], "bonds_at_the_saddle": "C–H 1.44 Å", "log10_prefactor": 13.5}, {"step": "CH2C(O)O* → CHC(O)O* + H*", "rev-vdW-DF2": [0.13, 0.65, 7.8, 8.9, 9.6], "r²SCAN+rVV10": [0.24, 0.77, 6.6, 7.9, 8.8], "optB88-vdW": [0.16, 0.71, 7.3, 8.4, 9.2], "RPBE": [-0.07, 0.45, 10.0, 10.6, 11.1], "bonds_at_the_saddle": "C–H 1.48 Å", "log10_prefactor": 14.6}, {"step": "CHC(O)O* → CO2* + CH*", "rev-vdW-DF2": [-0.68, 0.59, 7.8, 8.8, 9.5], "r²SCAN+rVV10": [-0.68, 0.59, 7.8, 8.8, 9.6], "optB88-vdW": [-0.7, 0.65, 7.2, 8.3, 9.1], "RPBE": [-1.05, 0.65, 7.1, 8.3, 9.1], "bonds_at_the_saddle": "C–C 1.86 Å", "log10_prefactor": 14.0}, {"step": "CO2* → CO2(g)", "times": "9", "rev-vdW-DF2": [0.17, 0.17, 12.3, 12.5, 12.6], "r²SCAN+rVV10": [0.26, 0.26, 11.4, 11.7, 11.9], "optB88-vdW": [0.22, 0.22, 11.8, 12.0, 12.2], "RPBE": [-0.1, 0.0, 13.0, 13.1, 13.1], "log10_prefactor": 14.0}, {"step": "CH* + O* → HCO*", "times": "5", "rev-vdW-DF2": [0.29, 1.7, -4.9, -1.7, 0.5], "r²SCAN+rVV10": [0.35, 1.84, -6.3, -2.9, -0.5], "optB88-vdW": [0.21, 1.69, -4.7, -1.6, 0.6], "RPBE": [0.12, 1.67, -4.5, -1.4, 0.8], "bonds_at_the_saddle": "C–O 1.88 Å", "log10_prefactor": 13.2}, {"step": "HCO* → CO* + H*", "times": "5", "rev-vdW-DF2": [-1.07, 0.51, 8.8, 9.6, 10.2], "r²SCAN+rVV10": [-1.16, 0.61, 7.7, 8.8, 9.5], "optB88-vdW": [-1.07, 0.5, 8.9, 9.7, 10.3], "RPBE": [-1.24, 0.36, 10.4, 10.9, 11.3], "bonds_at_the_saddle": "C–H 1.18 Å", "log10_prefactor": 14.1}, {"step": "C* + O* → CO*", "times": "2", "rev-vdW-DF2": [-1.25, 1.87, -6.5, -3.0, -0.6], "r²SCAN+rVV10": [-1.18, 2.06, -8.5, -4.7, -2.0], "optB88-vdW": [-1.36, 1.87, -6.5, -3.0, -0.6], "RPBE": [-1.66, 1.83, -6.0, -2.6, -0.3], "bonds_at_the_saddle": "C–O 1.82 Å", "log10_prefactor": 13.4}, {"step": "CO* + O* → CO2*", "times": "8", "rev-vdW-DF2": [0.8, 1.28, -0.9, 1.5, 3.2], "r²SCAN+rVV10": [0.99, 1.42, -2.3, 0.4, 2.2], "optB88-vdW": [0.75, 1.3, -1.0, 1.4, 3.0], "RPBE": [0.36, 1.35, -1.5, 1.0, 2.7], "bonds_at_the_saddle": "O–C 1.76 Å", "log10_prefactor": 12.8}, {"step": "H* + O* → OH*", "times": "7", "rev-vdW-DF2": [0.26, 1.18, 1.0, 3.1, 4.6], "r²SCAN+rVV10": [0.29, 1.33, -0.6, 1.8, 3.5], "optB88-vdW": [0.25, 1.21, 0.7, 2.9, 4.4], "RPBE": [0.2, 1.17, 1.1, 3.2, 4.7], "bonds_at_the_saddle": "O–H 1.43 Å", "log10_prefactor": 13.5}, {"step": "2 OH* → H2O* + O*", "times": "7/2", "rev-vdW-DF2": [-0.49, 0.0, 13.0, 13.1, 13.1], "r²SCAN+rVV10": [-0.47, 0.0, 13.0, 13.1, 13.1], "optB88-vdW": [-0.48, 0.0, 13.0, 13.1, 13.1], "RPBE": [-0.58, 0.0, 13.0, 13.1, 13.1], "bonds_at_the_saddle": "O–H 1.23 Å, H–O 1.20 Å", "log10_prefactor": 13.1}, {"step": "H2O* → H2O(g)", "times": "7/2", "rev-vdW-DF2": [0.53, 0.53, 10.0, 10.8, 11.3], "r²SCAN+rVV10": [0.7, 0.7, 8.2, 9.3, 10.1], "optB88-vdW": [0.52, 0.52, 10.1, 10.9, 11.4], "RPBE": [0.08, 0.08, 13.0, 13.1, 13.1], "log10_prefactor": 15.5}]}, {"dose": "H2", "sum": "4 H2(g) + 4 O* → 4 H2O(g)", "steps": [{"step": "H2(g) → H2*", "times": "4", "rev-vdW-DF2": [-0.05, 0.0, 5.8, 5.7, 5.7], "r²SCAN+rVV10": [-0.06, 0.0, 5.8, 5.7, 5.7], "optB88-vdW": [-0.06, 0.0, 5.8, 5.7, 5.7], "RPBE": [0.02, 0.02, 5.8, 5.7, 5.7]}, {"step": "H2* → 2 H*", "times": "4", "rev-vdW-DF2": [-0.96, 0.06, 10.7, 10.8, 10.9], "r²SCAN+rVV10": [-1.18, 0.0, 11.3, 11.3, 11.3], "optB88-vdW": [-0.88, 0.07, 10.6, 10.7, 10.8], "RPBE": [-0.77, 0.16, 9.6, 9.9, 10.1], "bonds_at_the_saddle": "H–H 0.76 Å", "log10_prefactor": 11.3}, {"step": "H* + O* → OH*", "times": "4", "values": "as above"}, {"step": "OH* + H* → H2O*", "times": "4", "rev-vdW-DF2": [-0.23, 0.56, 7.7, 8.6, 9.3], "r²SCAN+rVV10": [-0.18, 0.68, 6.4, 7.5, 8.4], "optB88-vdW": [-0.23, 0.57, 7.5, 8.5, 9.2], "RPBE": [-0.38, 0.49, 8.4, 9.3, 9.8], "bonds_at_the_saddle": "O–H 1.48 Å", "log10_prefactor": 13.6}, {"step": "H2O* → H2O(g)", "times": "4", "values": "as above"}]}]}, "competing_reactions": {"fastest_steps_of_each_reactant_and_ligand": {"Ir(C2H4)2(acac)*": [{"step": "Ir(C2H4)2(acac)* + H* → Ir(C2H4)2* + Hacac*", "note": "Its top isn't a converged saddle, but is held where a learned potential's was.", "rev-vdW-DF2": [-0.41, 0.37, 10.7, 11.3, 11.7], "r²SCAN+rVV10": [-0.48, 0.55, 8.8, 9.7, 10.4], "optB88-vdW": [-0.3, 0.38, 10.6, 11.2, 11.6], "RPBE": [-0.61, 0.12, 13.0, 13.1, 13.1], "log10_prefactor": 14.6}, {"step": "Ir(C2H4)2(acac)* → Ir(CH3C(O)CC(CH3)O)(C2H4)2* + H*", "rev-vdW-DF2": [-0.61, 0.67, 8.8, 9.7, 10.4], "r²SCAN+rVV10": [-0.7, 0.67, 8.8, 9.7, 10.4], "optB88-vdW": [-0.52, 0.78, 7.6, 8.8, 9.6], "RPBE": [-0.67, 0.61, 9.4, 10.3, 10.9], "bonds_at_the_saddle": "C–H 1.59 Å", "log10_prefactor": 15.6}, {"step": "Ir(C2H4)2(acac)* → Ir(C2H4)2* + acac*", "values": "as above"}, {"step": "Ir(C2H4)2(acac)* → Ir(C2H4)2(acac)(g)", "rev-vdW-DF2": [2.49, 2.49, -6.1, -1.5, 1.6], "r²SCAN+rVV10": [3.06, 3.06, -12.2, -6.6, -2.6], "optB88-vdW": [2.48, 2.48, -6.0, -1.5, 1.7], "RPBE": [-0.33, 0.0, 13.0, 13.1, 13.1], "log10_prefactor": 20.3}], "O2*": [{"step": "O2* → 2 O*", "values": "as above"}, {"step": "O2* → O2(g)", "rev-vdW-DF2": [1.59, 1.59, 0.3, 3.2, 5.1], "r²SCAN+rVV10": [1.55, 1.55, 0.8, 3.6, 5.5], "optB88-vdW": [1.61, 1.61, 0.2, 3.0, 5.0], "RPBE": [0.87, 0.87, 8.0, 9.5, 10.5], "log10_prefactor": 17.2}], "H2*": [{"step": "H2* → H2(g)", "values": "as above"}, {"step": "H2* → 2 H*", "values": "as above"}], "C2H4*": [{"step": "C2H4* → CH2CH* + H*", "values": "as above"}, {"step": "C2H4* → C2H4(g)", "rev-vdW-DF2": [1.39, 1.39, 2.7, 5.1, 6.8], "r²SCAN+rVV10": [1.6, 1.6, 0.4, 3.2, 5.2], "optB88-vdW": [1.35, 1.35, 3.1, 5.5, 7.1], "RPBE": [0.61, 0.61, 11.0, 12.0, 12.7], "log10_prefactor": 17.3}, {"step": "C2H4* + O* → CH2CH* + OH*", "rev-vdW-DF2": [0.09, 1.26, 0.9, 3.0, 4.5], "r²SCAN+rVV10": [0.05, 1.34, 0.1, 2.3, 3.9], "optB88-vdW": [0.17, 1.33, 0.2, 2.4, 4.0], "RPBE": [0.14, 1.34, 0.2, 2.4, 3.9], "bonds_at_the_saddle": "C–H 1.37 Å, H–O 1.24 Å", "log10_prefactor": 14.1}], "acac*": [{"step": "acac* → CH3C(O)CC(CH3)O* + H*", "values": "as above"}, {"step": "acac* → CH3C(CH)O* + CH3CO*", "rev-vdW-DF2": [-0.71, 0.39, 9.1, 9.8, 10.3], "r²SCAN+rVV10": [-0.8, 0.41, 9.0, 9.7, 10.2], "optB88-vdW": [-0.7, 0.37, 9.3, 10.0, 10.4], "RPBE": [-0.94, 0.36, 9.5, 10.1, 10.6], "bonds_at_the_saddle": "C–C 2.10 Å", "log10_prefactor": 13.2}, {"step": "acac* + O* → CH3C(O)CC(CH3)O* + OH*", "rev-vdW-DF2": [-0.13, 0.83, 5.7, 7.0, 8.0], "r²SCAN+rVV10": [-0.19, 0.88, 5.2, 6.6, 7.7], "optB88-vdW": [-0.11, 0.83, 5.6, 7.0, 8.0], "RPBE": [-0.26, 0.64, 7.7, 8.8, 9.5], "bonds_at_the_saddle": "C–H 1.28 Å, H–O 1.40 Å", "log10_prefactor": 14.4}]}, "the_precursor_alone": {"about": "One dose and purge of the precursor on the clean face at 400 °C, in rev-vdW-DF2's simulation.", "gases_given_off_less_taken_up_per_nm2": {"H2(g)": 7.9, "CO(g)": 3.4, "Ir(C2H4)2(acac)(g)": -1.8, "C2H4(g)": 1.7, "C2H2(g)": 1.2, "Hacac(g)": 0.11, "CH2CO(g)": 0.0063}, "left_on_each_nm2": {"C*": 3.2, "CH*": 1.2, "C2*": 0.9, "CHC*": 0.27}, "one_of_its_routes": "Ir(C2H4)2(acac)(g) → Ir(s) + 2 C2H4(g) + 2 CO(g) + 5/2 H2(g) + 2 CH* + C*", "steps": [{"step": "Ir(C2H4)2(acac)(g) → Ir(C2H4)2(acac)*", "values": "as above"}, {"step": "Ir(C2H4)2(acac)* → Ir(CH3C(O)CC(CH3)O)(C2H4)2* + H*", "values": "as above"}, {"step": "Ir(CH3C(O)CC(CH3)O)(C2H4)2* → Ir(C2H4)2* + CH3C(O)CC(CH3)O*", "note": "Its lowest proposed path had no saddle. Any further barrier is the height of a pose on that path over the lowest one.", "rev-vdW-DF2": [-0.29, 0.11, 11.4, 11.6, 11.8], "r²SCAN+rVV10": [-0.39, 0.14, 11.2, 11.4, 11.6], "optB88-vdW": [-0.26, 0.06, 11.9, 12.0, 12.1], "RPBE": [-0.54, 0.1, 11.6, 11.7, 11.9], "log10_prefactor": 12.6}, {"step": "CH3C(O)CC(CH3)O* → CH3C(C)O* + CH3CO*", "values": "as above"}, {"step": "Ir(C2H4)2* → Ir(C2H4)* + C2H4*", "values": "as above"}, {"step": "CH3C(C)O* → CH3CO* + C*", "values": "as above"}, {"step": "Ir(C2H4)* → Ir* + C2H4*", "values": "as above"}, {"step": "CH3CO* → CH2CO* + H*", "times": "2", "values": "as above"}, {"step": "CH2CO* → CHCO* + H*", "times": "2", "values": "as above"}, {"step": "CHCO* → CO* + CH*", "times": "2", "values": "as above"}, {"step": "C2H4* → C2H4(g)", "times": "2", "values": "as above"}, {"step": "CO* → CO(g)", "times": "2", "rev-vdW-DF2": [2.18, 2.18, -6.5, -2.7, 0.0], "r²SCAN+rVV10": [2.43, 2.43, -9.2, -4.8, -1.8], "optB88-vdW": [2.13, 2.13, -6.0, -2.3, 0.4], "RPBE": [1.8, 1.8, -2.5, 0.7, 2.9], "log10_prefactor": 16.5}, {"step": "2 H* → H2*", "times": "5/2", "values": "as above"}, {"step": "H2* → H2(g)", "times": "5/2", "values": "as above"}, {"step": "Ir* → Ir(s)", "values": "as above"}]}, "by_thermodynamics": {"about": "Each reactant's most favourable overall reaction by itself or with the film, whatever its rate, among the calculated solids and this network's gases, by rev-vdW-DF2's free energy at 300 °C.", "Ir(C2H4)2(acac)": {"reaction": "Ir(C2H4)2(acac)(g) → Ir(s) + 17/4 C(s) + CO2(g) + 15/4 CH4(g)", "electronic energy, and free energy at 200, 300 and 400 °C with each gas at 1 bar, in eV": {"rev-vdW-DF2": [-4.35, -6.82, -7.28, -7.73], "r²SCAN+rVV10": [-4.37, -6.84, -7.31, -7.76], "optB88-vdW": [-4.28, -6.75, -7.21, -7.66], "RPBE": [-4.21, -6.68, -7.14, -7.59]}, "agreement": "The functionals agree on the sign at 300 °C, where they differ by up to 0.17 eV, or 2% of its mean size."}, "O2": {"reaction": "Ir(s) + O2(g) → IrO2(s)", "electronic energy, and free energy at 200, 300 and 400 °C with each gas at 1 bar, in eV": {"rev-vdW-DF2": [-2.81, -1.81, -1.61, -1.41], "r²SCAN+rVV10": [-2.98, -1.98, -1.78, -1.58], "optB88-vdW": [-3.06, -2.06, -1.87, -1.67], "RPBE": [-1.8, -0.8, -0.61, -0.41]}, "agreement": "The functionals agree on the sign at 300 °C, where they differ by up to 1.26 eV, or 86% of its mean size."}, "H2": "none"}, "decomposition_in_the_gas": {"method": "Single points in Gaussian bases in our DFT code, on PBE0-D3(BJ) structures, for the single steps that a search with the learned potential OrbMol-v2 found likeliest. Saddles have transition-state theory's rates, and bonds that break without one a ceiling, from rejoining at every collision. The rates are for 10 Pa of the vapour in 100 Pa of N2, and are forward ones alone, so less is lost where the products rejoin. Surfaces, chains and routes of several steps aren't counted, and can be far faster. Against 5 measured rates of silanes' and aluminium alkyls' eliminations at high pressure, the rates were off by a mean factor of 18.1 in ωB97M-V, 19.8 in PBE0-D3(BJ) and 86.0 in r²SCAN-D4. As free-energy barriers, in ωB97M-V, 8 differences between them of over 0.2 eV (0.68 on average) were 29% off, and 100% had the right sign. So ωB97M-V missed our pass mark (tenfold, with differences under 50% off and 85% right in sign). No transition metal's rate was checked, nor the slowing at low pressure. These rates aren't in the simulation.", "Ir(C2H4)2(acac)": {"no_result": "It isn't given here."}, "O2": {"fastest_at_400_°C": "O2 → 2 O", "log10 of a ceiling on the calculated channels' forward rate per second at 200, 300 and 400 °C": {"ωB97M-V": [-48.3, -38.7, -32.0], "PBE0-D3(BJ)": [-49.1, -39.4, -32.5], "r²SCAN-D4": [-51.4, -41.2, -34.1], "ωB97M(2)": [-47.9, -38.4, -31.7], "CCSD(T)": [-45.8, -36.6, -30.2]}}, "H2": {"fastest_at_400_°C": "H2 → 2 H", "log10 of a ceiling on the calculated channels' forward rate per second at 200, 300 and 400 °C": {"ωB97M-V": [-39.8, -31.6, -25.8], "PBE0-D3(BJ)": [-38.0, -30.1, -24.5], "r²SCAN-D4": [-39.4, -31.3, -25.6], "ωB97M(2)": [-39.8, -31.6, -25.8], "CCSD(T)": [-40.2, -31.9, -26.1]}}}}, "simulated_growth": {"about": "Simulated every 25 °C. Growth is the metal's atoms a nm² in the last cycle, and counts from 0.15. It's unlimited, as in chemical vapour deposition, if it's over 30 or if a dose of the precursor by itself still deposits over a quarter as much after 200 to 1,900 s of it, on the shared steps, which lack any traps or routes that this cycle's add. That deposit may then still be changing, by tenfold or more. What one reactant deposits otherwise is named at about that share, and etching is a net loss of the metal. Such rates assume an endless supply of gas. Self-limited growth needn't be saturated, since the cycle may clear the residues that stop a reactant by itself. A window is where growth is self-limited, the metal's share of the deposit is within 9 at.% of the film's, the precursor doesn't go on depositing with its residues, and no foreign solid is named. One is named only if it's favoured at the end of every dose (in unlimited growth, of the precursor's), among the elements and the incomplete set of compounds, nearly all binary, that were calculated. The face also has to hold over one atom a nm² of each of its foreign elements, even if only in whole ligands, so a solid may be favoured within a window too. Of several, the one that gains most for each of its atoms is named, though another may be more stable. Wherever growth passed those tests as self-limited, up to five cycles were also run with the precursor's dose 100 times as long, and likewise with that of any co-reactant with Al or Zn. The precursor's part of a deposit is its metal, and that co-reactant's is all the rest. Unless that part was then under 4.5 atoms a nm², or under 7.5 times the usual growth, whole runs followed with the dose 10 and 100 times as long, and one that swings gives its mean. A rise from one length to the next is steep if each usual dose's length adds over 0.15 atoms a nm², and over a quarter of the usual growth. Growth doesn't count as self-limited where that part passes 45 atoms a nm² (80 for the precursor on a metal, with a co-reactant of Si or B, or with one of Al or Zn where the precursor alone deposits under 0.15) with or after a steep rise, even if it then levels off. Where the hundredfold dose gave under 45, but over 13.5 and over 22.5 times the usual growth, a dose 1,000 times as long was run too, which counts only if its own rise is steep. All those runs start from the clean face, which a longer dose can poison sooner, so a rise can be missed. The amounts are given up to 400 °C, and not for the further runs. All four functionals put every checked deposition from a halide, a carbonyl or RuO4 too far uphill, by about half of its enthalpy's mean size, so a lack of growth, or etching, may be false even where they agree.", "doubt": "The precursor's carbon has no sink in the model's main runs, so any that stays shuts the face, and limits the growth by assumption. A lack of deposition by the precursor alone, or a window's upper end, is therefore no sign that it's stable. In the other limit, if its carbon can also become graphite with no barrier, which may be too easy, the precursor alone first goes on depositing at 150 °C in rev-vdW-DF2. Only bare C atoms and chains become graphite, so any other fragments can jam the face, and delay that by over 100 K. IrO2 or IrO3 leaves as fast as its vapour pressure in the model allows at 325 to 650 °C in rev-vdW-DF2; 500 to 650 °C in r²SCAN+rVV10; 325 to 650 °C in optB88-vdW. That rate is an upper bound, and the pressure can be several powers of ten off, so any etching, onset or end of growth there is unsure. Up to 400 °C the film is etched as IrO3 in only some functionals (400 °C in rev-vdW-DF2; 50 to 400 °C in RPBE), so that may be their error. At 50 °C that gas's vapour pressure is about 1e-21 Pa in rev-vdW-DF2, 1e-30 Pa in r²SCAN+rVV10, 1e-22 Pa in optB88-vdW and 1e2 Pa in RPBE.", "rev-vdW-DF2": {"outcomes": {"50 °C": "no growth of Ir, with solid C favoured", "75 to 100 °C": "no growth of Ir", "125 to 350 °C": "self-limited growth", "375 °C": "no growth of Ir", "400 to 650 °C": "etching"}, "°C": [100, 150, 200, 250, 300, 350, 400], "Ir in a cycle": [0.086, 1.3, 2.0, 2.1, 1.9, 1.3, -5.1], "Ir from the precursor alone, with no sink for its carbon": [0.024, 0, 0, 0, 0.037, 0.18, 0.4], "Ir from the precursor alone, if its residues can form solids, and its carbon graphite, with no barrier": [0.028, 0.17, 2.0, 25, 220, 1400, 6400], "atoms a nm² in a cycle with longer doses of Ir(C2H4)2(acac)": {"350 °C": {"times as long": [1, 10, 100], "Ir": [1.3, 2.2, 12]}}, "still_changing_in_the_last_cycle": "100 °C", "earlier_cycles_that_did_grow_where_the_last_doesn't,_if_ten_or_more": {"100 °C": 29}, "C left in broken ligands by its first dose": [9.4, 9.5, 10, 11, 9.8, 8.1, 6.7], "at_100_°C_where_the_cycles_give_no_growth": {"left_on_each_nm2": {"CH3C(O)O*": 5.2, "O*": 0.96, "Ir(C2H4)*": 0.56, "H*": 0.15}, "most_limiting_step": "CH3C(O)O* → CH2C(O)O* + H*, in the dose and purge of O2. Its barrier on the bare face is 1.30 eV. Made ten times faster both ways, it raises the growth a few cycles later from 0.084 to 0.15, the most of 40 tried that pile up no residue. Over the last 20 of 200 more cycles the mean growth is 0.26 with that haste, and 0.074 without."}}, "r²SCAN+rVV10": {"outcomes": {"50 °C": "no growth of Ir", "75 °C": "no growth of Ir, with solid C favoured", "100 °C": "no growth of Ir", "125 to 400 °C": "self-limited growth", "425 to 575 °C": "unlimited growth, with solid C favoured", "600 to 650 °C": "etching"}, "°C": [100, 150, 200, 250, 300, 350, 400], "Ir in a cycle": [0.063, 1.1, 1.4, 1.6, 1.6, 1.7, 1.8], "Ir from the precursor alone, with no sink for its carbon": [0.016, 0, 0, 0, 0.021, 0.11, 0.4], "Ir from the precursor alone, if its residues can form solids, and its carbon graphite, with no barrier": [0.017, 0.031, 0.45, 4.9, 44, 300, 1600], "atoms a nm² in a cycle with longer doses of Ir(C2H4)2(acac)": {"375 °C": {"times as long": [1, 10, 100], "Ir": [1.7, 3.1, 16]}, "400 °C": {"times as long": [1, 10, 100], "Ir": [1.8, 4.5, 30]}}, "still_changing_in_the_last_cycle": "100 °C", "earlier_cycles_that_did_grow_where_the_last_doesn't,_if_ten_or_more": {"100 °C": 13}, "C left in broken ligands by its first dose": [11, 11, 11, 9.8, 10, 9.6, 8.7], "at_100_°C_where_the_cycles_give_no_growth": {"left_on_each_nm2": {"CH3C(O)O*": 5.1, "H*": 3.6, "O*": 2.6, "Ir(C2H4)*": 0.65}, "most_limiting_step": "CH3C(O)O* → CH2C(O)O* + H*, in the dose and purge of H2. Its barrier on the bare face is 1.21 eV. Made ten times faster both ways, it raises the growth a few cycles later from 0.062 to 0.11, the most of 41 tried that pile up no residue. Over the last 20 of 200 more cycles the mean growth is 0.2 with that haste, and 0.058 without."}}, "optB88-vdW": {"outcomes": {"50 to 125 °C": "no growth of Ir, with solid C favoured", "150 °C": "no growth of Ir", "175 to 325 °C": "self-limited growth", "350 to 400 °C": "unlimited growth, with solid C favoured", "425 to 650 °C": "etching"}, "°C": [100, 150, 200, 250, 300, 350, 400], "Ir in a cycle": [0, 0.14, 2.0, 2.9, 2.7, 2.6, 1.6], "Ir from the precursor alone, with no sink for its carbon": [0.018, 0, 0, 0.006, 0.094, 0.7, 2.2], "Ir from the precursor alone, if its residues can form solids, and its carbon graphite, with no barrier": [0.018, 0.24, 2.7, 32, 280, 1700, 7500], "still_changing_in_the_last_cycle": "100 °C", "earlier_cycles_that_did_grow_where_the_last_doesn't,_if_ten_or_more": {"125 °C": 11, "150 °C": 18}, "C left in broken ligands by its first dose": [9.1, 9.1, 13, 14, 14, 10, 5.5], "at_150_°C_where_the_cycles_give_no_growth": {"left_on_each_nm2": {"CH3C(O)O*": 5.8, "CH*": 0.065, "O*": 0.052}, "most_limiting_step": "CH3C(O)O* → CH2C(O)O* + H*, in the dose and purge of O2. Its barrier on the bare face is 1.42 eV. Made ten times faster both ways, it raises the growth a few cycles later from 0.14 to 0.77, the most of 47 tried that pile up no residue. Over the last 20 of 200 more cycles the mean growth is 0.81 with that haste, and 0.14 without."}}, "RPBE": {"outcomes": {"50 to 650 °C": "etching"}, "°C": [100, 150, 200, 250, 300, 350, 400], "Ir in a cycle": [-40, -280, -1300, -4600, -12000, -26000, -49000], "Ir from the precursor alone, with no sink for its carbon": [0, 0, 0, 0, 0, 0, 0], "Ir from the precursor alone, if its residues can form solids, and its carbon graphite, with no barrier": [0, 0, 0, 0, 0, 0, 0], "C left in broken ligands by its first dose": [0, 0, 0, 0, 0, 0, 0]}, "rev-vdW-DF2, if every adsorbate crowds every other": {"50 to 125 °C": "no growth of Ir, with solid C favoured", "150 to 275 °C": "self-limited growth, with solid C favoured", "300 to 350 °C": "self-limited growth", "375 °C": "unlimited growth, with solid C favoured", "400 to 650 °C": "etching"}}, "one_simulated_cycle": {"about": "Cycle 3 of rev-vdW-DF2's simulation at 250 °C, on each nm². Only the largest amounts are given.", "doses": [{"dose": "Ir(C2H4)2(acac)", "gases_given_off_less_taken_up": {"H2(g)": 4.9, "CO(g)": 2.1, "Ir(C2H4)2(acac)(g)": -2.1, "C2H4(g)": 2.0, "Hacac(g)": 0.31}, "left_after_its_purge": {"CH*": 6.0, "CH3C(C)O*": 1.4, "CH2C*": 0.21, "CCO*": 0.081, "CHC*": 0.08, "C*": 0.063}}, {"dose": "O2", "gases_given_off_less_taken_up": {"O2(g)": -18, "CO2(g)": 11, "H2O(g)": 5.3, "H2(g)": 0.019}, "left_after_its_purge": {"O*": 11}}, {"dose": "H2", "gases_given_off_less_taken_up": {"H2(g)": -11, "H2O(g)": 11}, "left_after_its_purge": {}}]}, "simulated_window_up_to_400_°C": {"rev-vdW-DF2": "125 to 350 °C", "r²SCAN+rVV10": "125 to 400 °C", "optB88-vdW": "175 to 325 °C", "RPBE": "none", "agreement": "The functionals disagree on whether there is one.", "rev-vdW-DF2, if every adsorbate crowds every other": "300 to 350 °C", "rev-vdW-DF2, if the steps whose tops weren't found have no barrier": "125 to 350 °C", "what the precursor's own deposition leaves of each window if its carbon can also become graphite with no barrier": {"rev-vdW-DF2": "125 to 150 °C", "r²SCAN+rVV10": "125 to 175 °C", "optB88-vdW": "none"}, "caveat": "Within rev-vdW-DF2's window, a long dose of the precursor by itself favours solid C. It might go on decomposing on that solid, which the model can't show, so a real window may end far lower.", "solids_within_a_cycle": "At 250 °C rev-vdW-DF2 favours solid C after Ir(C2H4)2(acac), by 1.03 eV an atom; and IrO2 after O2, by 0.46 eV an atom. The model keeps such atoms on top, for another dose to remove, so a real film may be less pure, or that solid."}}